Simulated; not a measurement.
{"fragment": "CH3NCH2", "formula": "C2H5N", "face": "Mo₅Si₃(110)", "about": "Part of a network of reactions for the thermal atomic layer deposition of Mo5Si3 on itself. The slab was cut from the crystal at rev-vdW-DF2's lattice (a = 9.661, c = 4.905 Å), and is 6.8 Å thick, with its lowest 39% of atoms held and Si outermost. In rev-vdW-DF2 it had the lowest surface energy of 18 endings of 3 low-index faces that aren't polar, each in its smallest cell, at chemical potentials midway between those of the film's equilibria with its two neighbouring solids. In rev-vdW-DF2's tests of this slab with Cl, CO and an adatom, a finer k-mesh than the energies' moved an energy of adsorption by up to 0.01 eV (0.7%), a wider cell (where the site was the same) by 0.010 eV (0.5%), and more held layers by 0.11 eV (5.8%), where the percentages are of those energies' mean size.", "method": "Plane-wave PAW DFT. rev-vdW-DF2 made the structures and vibrations, from starts that learned potentials proposed, and r²SCAN+rVV10, optB88-vdW and RPBE are single points on those structures. optB88-vdW is close kin to rev-vdW-DF2, so their agreement shows little, and RPBE has no dispersion, so it binds large fragments too weakly. A star marks what is adsorbed. Each fragment is alone in its cell on a clean face, where a film that grows is crowded and rough. Energies are electronic, with no zero-point energy unless they say so. The slab is Mo30Si24, with its lowest 21 atoms held, in a cell of 1.01 nm² by 22.5 Å, with a dipole correction. Its k-mesh is 2×2 shifted for structures and 3×3 for energies, which are extrapolated from a Gaussian smearing of 0.2 eV. Each energy had a search for lower electronic states. rev-vdW-DF2's also tested for a magnet, and the other methods have spin only where it found one. Free molecules and solids were relaxed in rev-vdW-DF2 too, in cells and meshes of their own, and each method has one cutoff for them and the slab. Atoms count as bonded within 1.22 times the sum of their covalent radii plus 0.1 Å, and hollows of different stacking aren't told apart. Wavenumbers are with the slab held still, so by the reduced mass the stretch of a bond to one of its atoms is too low, by up to about half where that atom is much the lighter.", "search": "The learned potential PET-MAD relaxed 112 starts, which were made by docking it at random sites. It then tried 64 changes to the lowest. Another learned potential relaxed 144 more starts. DFT relaxed 2 of the proposed structures.", "known_errors": ["Against 9 binding energies of H, O and small molecules on Ru, Rh and Ir, derived from measurements, the mean absolute error was 0.33 eV (29% of the mean size) in rev-vdW-DF2, 0.49 (43%) in r²SCAN+rVV10, 0.33 (29%) in optB88-vdW and 0.29 (25%) in RPBE. In rev-vdW-DF2, all of them were too strong. RPBE's error is mostly that of NH₃ and two alkanes, which it binds too weakly or not at all. In rev-vdW-DF2, 7 differences between them of over 0.2 eV (0.61 on average) were 25% off, and 100% had the right sign. So rev-vdW-DF2 missed our pass mark (0.2 eV and 25%, with differences under 50% off and 85% right in sign). Trends between faces are barely tested. No measured case had a halogen, a precursor or a large ligand, or was on Mo or a compound.", "A random 75 early fragments were searched again, about three times as hard and from another seed. In rev-vdW-DF2 that found a state over 0.1 eV lower (3% of a mean formation energy) in 6 of them, by at most 0.8 eV. The larger ones among them had had about 50 to 65 starts on PET-MAD, where later ones have 112."], "first_starts_that_became_something_else_on_PET-MAD": {"CH3NCH* + H*": 1}, "adsorption_energy_eV": {"reaction": "CH3NCH2(g) → CH3NCH2*", "rev-vdW-DF2": -2.3, "r²SCAN+rVV10": -2.45, "optB88-vdW": -2.28, "RPBE": -1.19, "range": "1.26 eV, 61% of their mean size (0.17 eV without RPBE)", "signs": "agree"}, "formation_energy_eV": {"reaction": "2 CH4(g) + NH3(g) → CH3NCH2* + 3 H2(g)", "rev-vdW-DF2": 0.81, "r²SCAN+rVV10": 1.04, "optB88-vdW": 0.76, "RPBE": 2.13, "range": "1.37 eV, 116% of their mean size (0.28 eV without RPBE)", "signs": "agree"}, "desorption": {"about": "Whole, by detailed balance with an ideal gas, assuming that every collision sticks with no barrier, on 15 sites a nm². It may react sooner. The adsorbate's atoms vibrate harmonically on a rigid slab, with imaginary modes and those under 50 cm⁻¹ raised to that, which understates the entropy of what is loosely bound.", "°C": [200, 300, 400], "rev-vdW-DF2_zero_point_change_on_adsorbing_eV": 0.08, "free_energy_of_adsorption_at_10_Pa_eV": {"rev-vdW-DF2": [-0.86, -0.57, -0.29], "r²SCAN+rVV10": [-1.02, -0.73, -0.44], "optB88-vdW": [-0.85, -0.56, -0.27], "RPBE": [0.25, 0.54, 0.83]}, "log10_rate_constant_per_s": {"rev-vdW-DF2": [-5.1, -1.0, 1.9], "r²SCAN+rVV10": [-6.8, -2.4, 0.7], "optB88-vdW": [-4.9, -0.9, 2.0], "RPBE": [6.8, 8.8, 10.2], "range": [13.6, 11.2, 9.5], "range_without_RPBE": [1.9, 1.5, 1.3]}}, "in_rev-vdW-DF2": {"bonded": "C to 1 Si; N to 2 Mo", "bonds_to_the_slab_Å": {"C1–Si(s)": [1.94], "N4–Mo(s)": [2.14, 2.14]}, "own_bonds_Å": {"C1–H2": 1.11, "C1–H3": 1.11, "C1–N4": 1.48, "N4–C5": 1.47, "C5–H6": 1.1, "C5–H7": 1.1, "C5–H8": 1.1}, "bader_charge_e": -1.04, "bader_charges_e": {"C1": -0.32, "H2": 0.01, "H3": 0.01, "N4": -1.09, "C5": 0.31, "H6": 0.01, "H7": 0.02, "H8": 0.01}, "work_function_eV": {"clean": 4.92, "with_it": 4.49}, "d_band_centre_of_the_bonded_atoms_when_clean_eV": -0.32, "largest_move_of_a_slab_atom_Å": 0.27, "wavenumbers_cm-1": "155 191 236 270 301 417 445 612 743 914 1055 1080 1111 1143 1195 1379 1394 1425 1428 2847 2895 2899 2953 3008", "poses_and_their_eV_above_it_on_the_structures_mesh": [["C to 1 Si; N to 2 Mo", 0.0], ["C to 1 Si; N to 1 Mo and 1 Si", 0.24]], "structure_Å": "C1 0.00 0.00 0.94; H2 -0.83 -0.45 1.51; H3 0.39 0.87 1.51; N4 1.06 -0.99 0.69; C5 1.62 -1.51 1.95; H6 2.06 -0.69 2.54; H7 2.41 -2.25 1.74; H8 0.82 -2.00 2.54; Si(s) -0.65 0.60 -0.79; Mo(s) 2.29 -0.29 -0.92; Mo(s) 0.46 -2.26 -0.92"}, "run_times": ["a search for a fragment's poses with the learned potential PET-MAD (62 atoms): 354 s on 16 vCPUs (Intel Xeon).", "relaxations with a learned potential, and not DFT (62 atoms): 37 s on one shared H100.", "rev-vdW-DF2 relaxation of a slab, 3 runs (54 to 62 atoms): 20 to 56 s each on 16 vCPUs (AMD EPYC, Intel Xeon).", "rev-vdW-DF2 single point on a slab, with a search for lower electronic states, 3 runs (54 to 62 atoms): 14 to 209 s each on 16 vCPUs (AMD EPYC, Intel Xeon).", "r²SCAN+rVV10 single point on a slab, with a search for lower electronic states, 2 runs (54 to 62 atoms): 105 to 170 s each on 16 vCPUs (Intel Xeon).", "optB88-vdW single point on a slab, with a search for lower electronic states, 2 runs (54 to 62 atoms): 19 to 67 s each on 16 vCPUs (AMD EPYC, Intel Xeon).", "RPBE single point on a slab, with a search for lower electronic states, 2 runs (54 to 62 atoms): 16 to 60 s each on 16 vCPUs (AMD EPYC, Intel Xeon).", "rev-vdW-DF2 force constants of an adsorbate by finite differences in the DFT code, 2 runs (62 atoms): 289 to 423 s each on 16 vCPUs (AMD EPYC, Intel Xeon)."]}